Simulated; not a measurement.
{"material": "amorphous Si₀.₆La₀.₄O₁.₈ on 4H-SiC", "family": "amorphous insulators on GaN and silicon carbide", "design": {"channel": "4H-SiC", "host": "Si", "guest": "La", "share": 0.4, "nitrogen": 0}, "what": "one periodic stack of amorphous Si₀.₆La₀.₄O₁.₈ and 4H-SiC(0001), with two interfaces", "formula": "La14C120H24O75Si141", "method": "Quenched from the melt with the learned potential PET-MAD, and partly relaxed in r²SCAN with the channel's inner planes held. The barriers use this stack's line-up, HSE06 edges for the channel, and dielectric-dependent PBE0 edges for the vibrating glass. The channel is two mirrored halves, whose backs are capped with hydrogen and face each other across a gap.", "check_against_measurements": {"summary": "Barriers for holes were compared with 18 photoemission values from three groups, mostly of simple oxides on GaN. A change of insulator within one group's values was 0.63 eV off, against 1.03 eV for predicting no change, but among the metal oxides alone it was hardly better than predicting no change. Barriers for electrons failed the same check (1.6 eV off, no better than no change), and oxynitrides, the interface's own dipole and the other properties are unchecked.", "properties": {"barrier for holes": {"bar": "missed, with an error in a change of 0.63 eV, where 0.5 was allowed and predicting no change gives 1.03", "least_change_taken_as_resolved": "0.65 eV"}}, "failed": {"barrier for electrons": "an error in a change of 1.63 eV, against a bar of 0.50 and 1.60 for predicting no change"}}, "known_limit": "Against 12 measured cases on GaN and SiC, ten of this method's conduction edges were within about 0.8 eV, as often high as low. MgO's was about 3 eV too low, and that of an oxide of Al and Ti 1.5 eV too high. So a change in the barrier for electrons between insulators was no better than predicting none.", "caveats": ["By our own rule, a cell is partly crystallised if its cations' strongest Bragg peak is over half a perfect crystal's. Glassy ones have 0.15 to 0.4 of it, and some lie between.", "The hybrid's gaps of these glasses can miss those of real films by about 2 eV either way. Silica's is 9.9 eV against a measured 8.9 (Afanas'ev and Stesmans, 2000), and MgO's barriers on GaN are 2.3 eV for holes and 0.1 for electrons, against a measured 1.2 and 2.8 (Supardan and colleagues, 2019)."], "against_photoemission": "This very pair wasn't compared. In the check's SiO₂ on 4H-SiC, the insulator's conduction edge over the channel's valence edge is 0.13 eV above one group's measured value, and the barrier for holes is 0.88 eV above one group's measured value. This design may miss by another amount.", "quench_ps": 13.8, "partly_crystallised": false, "strongest_bragg_peak_of_the_cations": 0.238, "barriers_ev": {"electrons": 2.372, "holes": 1.845}, "r2scan_gap_at_one_k_point_ev": 2.977, "largest_force_left_ev_angstrom": 0.085, "structure_from_learned_potential": {"lattice_angstrom": [[9.228, 5.328, 0.0], [-9.228, 5.328, 0.0], [0.0, 0.0, 45.574]], "sites_fractional": [["Si", 0.0088, 0.5048, 0.6015], ["Si", 0.1629, 0.8353, 0.6026], ["Si", 0.9963, 0.9999, 0.5984], ["Si", 0.1651, 0.3323, 0.5996], ["Si", 0.334, 0.6697, 0.5999], ["Si", 0.3306, 0.1676, 0.6004], ["Si", 0.4969, 0.5011, 0.6044], ["Si", 0.6621, 0.8365, 0.6001], ["Si", 0.4962, 0.9996, 0.5995], ["Si", 0.6712, 0.3342, 0.6025], ["Si", 0.828, 0.6665, 0.6023], ["Si", 0.8324, 0.1693, 0.6017], ["C", 0.1684, 0.6725, 0.5875], ["C", 0.3296, 0.0004, 0.5878], ["C", 0.1653, 0.1668, 0.5855], ["C", 0.3316, 0.5006, 0.588], ["C", 0.4978, 0.8346, 0.5855], ["C", 0.5022, 0.3353, 0.5896], ["C", 0.6628, 0.6676, 0.5885], ["C", 0.8303, 0.0022, 0.5875], ["C", 0.6657, 0.1668, 0.5877], ["C", 0.8366, 0.5024, 0.589], ["C", 0.9964, 0.8318, 0.5879], ["C", 0.9987, 0.3339, 0.5875], ["Si", 0.1669, 0.668, 0.546], ["Si", 0.3322, 0.9997, 0.546], ["Si", 0.1667, 0.1668, 0.545], ["Si", 0.3335, 0.5002, 0.5462], ["Si", 0.4996, 0.8333, 0.5451], ["Si", 0.5008, 0.3341, 0.5469], ["Si", 0.6656, 0.6664, 0.5466], ["Si", 0.8325, 0.0006, 0.5457], ["Si", 0.6666, 0.1669, 0.546], ["Si", 0.8339, 0.5005, 0.5467], ["Si", 0.9994, 0.8325, 0.5461], ["Si", 0.9994, 0.3333, 0.5459], ["C", 0.1667, 0.5, 0.5324], ["C", 0.3333, 0.8333, 0.5324], ["C", 0.1667, 1.0, 0.5324], ["C", 0.3333, 0.3333, 0.5324], ["C", 0.5, 0.6667, 0.5324], ["C", 0.5, 0.1667, 0.5324], ["C", 0.6667, 0.5, 0.5324], ["C", 0.8333, 0.8333, 0.5324], ["C", 0.6667, 1.0, 0.5324], ["C", 0.8333, 0.3333, 0.5324], ["C", 0.0, 0.6667, 0.5324], ["C", 0.0, 0.1667, 0.5324], ["Si", 0.1667, 0.5, 0.4908], ["Si", 0.3333, 0.8333, 0.4908], ["Si", 0.1667, 1.0, 0.4908], ["Si", 0.3333, 0.3333, 0.4908], ["Si", 0.5, 0.6667, 0.4908], ["Si", 0.5, 0.1667, 0.4908], ["Si", 0.6667, 0.5, 0.4908], ["Si", 0.8333, 0.8333, 0.4908], ["Si", 0.6667, 1.0, 0.4908], ["Si", 0.8333, 0.3333, 0.4908], ["Si", 0.0, 0.6667, 0.4908], ["Si", 0.0, 0.1667, 0.4908], ["C", 0.1667, 0.6667, 0.477], ["C", 0.3333, 0.0, 0.477], ["C", 0.1667, 0.1667, 0.477], ["C", 0.3333, 0.5, 0.477], ["C", 0.5, 0.8333, 0.477], ["C", 0.5, 0.3333, 0.477], ["C", 0.6667, 0.6667, 0.477], ["C", 0.8333, 0.0, 0.477], ["C", 0.6667, 0.1667, 0.477], ["C", 0.8333, 0.5, 0.477], ["C", 0.0, 0.8333, 0.477], ["C", 0.0, 0.3333, 0.477], ["Si", 0.1667, 0.6667, 0.4356], ["Si", 0.3333, 0.0, 0.4356], ["Si", 0.1667, 0.1667, 0.4356], ["Si", 0.3333, 0.5, 0.4356], ["Si", 0.5, 0.8333, 0.4356], ["Si", 0.5, 0.3333, 0.4356], ["Si", 0.6667, 0.6667, 0.4356], ["Si", 0.8333, 0.0, 0.4356], ["Si", 0.6667, 0.1667, 0.4356], ["Si", 0.8333, 0.5, 0.4356], ["Si", 0.0, 0.8333, 0.4356], ["Si", 0.0, 0.3333, 0.4356], ["C", 1.0, 0.5, 0.4219], ["C", 0.1667, 0.8333, 0.4219], ["C", 0.0, 0.0, 0.4219], ["C", 0.1667, 0.3333, 0.4219], ["C", 0.3333, 0.6667, 0.4219], ["C", 0.3333, 0.1667, 0.4219], ["C", 0.5, 0.5, 0.4219], ["C", 0.6667, 0.8333, 0.4219], ["C", 0.5, 1.0, 0.4219], ["C", 0.6667, 0.3333, 0.4219], ["C", 0.8333, 0.6667, 0.4219], ["C", 0.8333, 0.1667, 0.4219], ["Si", 1.0, 0.5, 0.3803], ["Si", 0.1667, 0.8333, 0.3803], ["Si", 0.0, 0.0, 0.3803], ["Si", 0.1667, 0.3333, 0.3803], ["Si", 0.3333, 0.6667, 0.3803], ["Si", 0.3333, 0.1667, 0.3803], ["Si", 0.5, 0.5, 0.3803], ["Si", 0.6667, 0.8333, 0.3803], ["Si", 0.5, 1.0, 0.3803], ["Si", 0.6667, 0.3333, 0.3803], ["Si", 0.8333, 0.6667, 0.3803], ["Si", 0.8333, 0.1667, 0.3803], ["C", 0.1667, 0.6667, 0.3665], ["C", 0.3333, 0.0, 0.3665], ["C", 0.1667, 0.1667, 0.3665], ["C", 0.3333, 0.5, 0.3665], ["C", 0.5, 0.8333, 0.3665], ["C", 0.5, 0.3333, 0.3665], ["C", 0.6667, 0.6667, 0.3665], ["C", 0.8333, 0.0, 0.3665], ["C", 0.6667, 0.1667, 0.3665], ["C", 0.8333, 0.5, 0.3665], ["C", 0.0, 0.8333, 0.3665], ["C", 0.0, 0.3333, 0.3665], ["H", 0.1667, 0.6667, 0.343], ["H", 0.3333, 0.0, 0.343], ["H", 0.1667, 0.1667, 0.343], ["H", 0.3333, 0.5, 0.343], ["H", 0.5, 0.8333, 0.343], ["H", 0.5, 0.3333, 0.343], ["H", 0.6667, 0.6667, 0.343], ["H", 0.8333, 0.0, 0.343], ["H", 0.6667, 0.1667, 0.343], ["H", 0.8333, 0.5, 0.343], ["H", 0.0, 0.8333, 0.343], ["H", 0.0, 0.3333, 0.343], ["Si", 0.9999, 0.5003, 0.0006], ["Si", 0.1706, 0.8353, 0.9978], ["Si", 1.0, 0.0023, 0.0037], ["Si", 0.165, 0.3304, 0.0014], ["Si", 0.336, 0.6686, 0.0006], ["Si", 0.3363, 0.1686, 0.9973], ["Si", 0.5007, 0.5023, 0.9995], ["Si", 0.6675, 0.8336, 0.0014], ["Si", 0.5014, 0.9996, 0.9994], ["Si", 0.6712, 0.3389, 0.0017], ["Si", 0.8342, 0.662, 0.0002], ["Si", 0.8346, 0.1677, 0.0002], ["C", 0.1686, 0.6678, 0.0127], ["C", 0.3345, 0.0015, 0.0126], ["C", 0.1701, 0.1673, 0.0145], ["C", 0.3329, 0.4992, 0.0133], ["C", 0.5012, 0.8333, 0.0144], ["C", 0.5009, 0.3359, 0.0128], ["C", 0.6686, 0.6661, 0.0134], ["C", 0.8313, 0.0007, 0.0148], ["C", 0.6686, 0.1684, 0.0132], ["C", 0.8369, 0.502, 0.0155], ["C", 0.0006, 0.8325, 0.0127], ["C", 0.0002, 0.3338, 0.014], ["Si", 0.1673, 0.6673, 0.0549], ["Si", 0.3333, 0.0004, 0.0545], ["Si", 0.1682, 0.167, 0.0557], ["Si", 0.3333, 0.4997, 0.0553], ["Si", 0.4999, 0.8335, 0.0556], ["Si", 0.4996, 0.3336, 0.0549], ["Si", 0.6669, 0.6661, 0.0554], ["Si", 0.8323, 0.0001, 0.056], ["Si", 0.667, 0.1668, 0.0551], ["Si", 0.834, 0.5005, 0.0561], ["Si", 0.0004, 0.8328, 0.0551], ["Si", 0.9997, 0.3334, 0.0556], ["C", 0.1667, 0.5, 0.0689], ["C", 0.3333, 0.8333, 0.0689], ["C", 0.1667, 1.0, 0.0689], ["C", 0.3333, 0.3333, 0.0689], ["C", 0.5, 0.6667, 0.0689], ["C", 0.5, 0.1667, 0.0689], ["C", 0.6667, 0.5, 0.0689], ["C", 0.8333, 0.8333, 0.0689], ["C", 0.6667, 1.0, 0.0689], ["C", 0.8333, 0.3333, 0.0689], ["C", 0.0, 0.6667, 0.0689], ["C", 0.0, 0.1667, 0.0689], ["Si", 0.1667, 0.5, 0.1105], ["Si", 0.3333, 0.8333, 0.1105], ["Si", 0.1667, 1.0, 0.1105], ["Si", 0.3333, 0.3333, 0.1105], ["Si", 0.5, 0.6667, 0.1105], ["Si", 0.5, 0.1667, 0.1105], ["Si", 0.6667, 0.5, 0.1105], ["Si", 0.8333, 0.8333, 0.1105], ["Si", 0.6667, 1.0, 0.1105], ["Si", 0.8333, 0.3333, 0.1105], ["Si", 0.0, 0.6667, 0.1105], ["Si", 0.0, 0.1667, 0.1105], ["C", 0.1667, 0.6667, 0.1243], ["C", 0.3333, 0.0, 0.1243], ["C", 0.1667, 0.1667, 0.1243], ["C", 0.3333, 0.5, 0.1243], ["C", 0.5, 0.8333, 0.1243], ["C", 0.5, 0.3333, 0.1243], ["C", 0.6667, 0.6667, 0.1243], ["C", 0.8333, 0.0, 0.1243], ["C", 0.6667, 0.1667, 0.1243], ["C", 0.8333, 0.5, 0.1243], ["C", 0.0, 0.8333, 0.1243], ["C", 0.0, 0.3333, 0.1243], ["Si", 0.1667, 0.6667, 0.1658], ["Si", 0.3333, 0.0, 0.1658], ["Si", 0.1667, 0.1667, 0.1658], ["Si", 0.3333, 0.5, 0.1658], ["Si", 0.5, 0.8333, 0.1658], ["Si", 0.5, 0.3333, 0.1658], ["Si", 0.6667, 0.6667, 0.1658], ["Si", 0.8333, 0.0, 0.1658], ["Si", 0.6667, 0.1667, 0.1658], ["Si", 0.8333, 0.5, 0.1658], ["Si", 0.0, 0.8333, 0.1658], ["Si", 0.0, 0.3333, 0.1658], ["C", 1.0, 0.5, 0.1794], ["C", 0.1667, 0.8333, 0.1794], ["C", 0.0, 0.0, 0.1794], ["C", 0.1667, 0.3333, 0.1794], ["C", 0.3333, 0.6667, 0.1794], ["C", 0.3333, 0.1667, 0.1794], ["C", 0.5, 0.5, 0.1794], ["C", 0.6667, 0.8333, 0.1794], ["C", 0.5, 1.0, 0.1794], ["C", 0.6667, 0.3333, 0.1794], ["C", 0.8333, 0.6667, 0.1794], ["C", 0.8333, 0.1667, 0.1794], ["Si", 1.0, 0.5, 0.221], ["Si", 0.1667, 0.8333, 0.221], ["Si", 0.0, 0.0, 0.221], ["Si", 0.1667, 0.3333, 0.221], ["Si", 0.3333, 0.6667, 0.221], ["Si", 0.3333, 0.1667, 0.221], ["Si", 0.5, 0.5, 0.221], ["Si", 0.6667, 0.8333, 0.221], ["Si", 0.5, 1.0, 0.221], ["Si", 0.6667, 0.3333, 0.221], ["Si", 0.8333, 0.6667, 0.221], ["Si", 0.8333, 0.1667, 0.221], ["C", 0.1667, 0.6667, 0.2348], ["C", 0.3333, 0.0, 0.2348], ["C", 0.1667, 0.1667, 0.2348], ["C", 0.3333, 0.5, 0.2348], ["C", 0.5, 0.8333, 0.2348], ["C", 0.5, 0.3333, 0.2348], ["C", 0.6667, 0.6667, 0.2348], ["C", 0.8333, 0.0, 0.2348], ["C", 0.6667, 0.1667, 0.2348], ["C", 0.8333, 0.5, 0.2348], ["C", 0.0, 0.8333, 0.2348], ["C", 0.0, 0.3333, 0.2348], ["H", 0.1667, 0.6667, 0.2583], ["H", 0.3333, 0.0, 0.2583], ["H", 0.1667, 0.1667, 0.2583], ["H", 0.3333, 0.5, 0.2583], ["H", 0.5, 0.8333, 0.2583], ["H", 0.5, 0.3333, 0.2583], ["H", 0.6667, 0.6667, 0.2583], ["H", 0.8333, 0.0, 0.2583], ["H", 0.6667, 0.1667, 0.2583], ["H", 0.8333, 0.5, 0.2583], ["H", 0.0, 0.8333, 0.2583], ["H", 0.0, 0.3333, 0.2583], ["Si", 0.0319, 0.1385, 0.7443], ["Si", 0.8316, 0.4905, 0.8874], ["O", 0.958, 0.7889, 0.6832], ["O", 0.3584, 0.6725, 0.9641], ["O", 0.8798, 0.3782, 0.8705], ["O", 0.3797, 0.2535, 0.7062], ["O", 0.6904, 0.1051, 0.8939], ["O", 0.2346, 0.9574, 0.6931], ["O", 0.991, 0.019, 0.9678], ["O", 0.1452, 0.2906, 0.7595], ["O", 0.5319, 0.2922, 0.7989], ["La", 0.4932, 0.3208, 0.8477], ["O", 0.3601, 0.1379, 0.8968], ["Si", 0.4897, 0.8404, 0.6491], ["O", 0.6641, 0.4487, 0.882], ["O", 0.6445, 0.7371, 0.8423], ["La", 0.3596, 0.2519, 0.7667], ["O", 0.0206, 0.9036, 0.8371], ["O", 0.1797, 0.7479, 0.8153], ["O", 0.7117, 0.5143, 0.6876], ["O", 0.4976, 0.5295, 0.9628], ["O", 0.6412, 0.1916, 0.8423], ["Si", 0.2381, 0.6447, 0.8285], ["O", 0.9133, 0.0239, 0.768], ["O", 0.91, 0.3954, 0.6804], ["O", 0.1644, 0.494, 0.8099], ["O", 0.7062, 0.7582, 0.7523], ["La", 0.4187, 0.8947, 0.7293], ["O", 0.677, 0.1615, 0.6855], ["O", 0.6557, 0.8172, 0.9649], ["La", 0.4374, 0.5116, 0.6885], ["O", 0.5102, 0.9962, 0.9644], ["O", 0.4985, 0.8414, 0.6837], ["O", 0.8602, 0.1341, 0.852], ["O", 0.4141, 0.7375, 0.8255], ["O", 0.8324, 0.1805, 0.6386], ["O", 0.1279, 0.1317, 0.6806], ["O", 0.9417, 0.6124, 0.9166], ["O", 0.9837, 0.4978, 0.9645], ["Si", 0.0815, 0.5131, 0.6715], ["La", 0.1133, 0.3394, 0.8567], ["O", 0.8178, 0.665, 0.6376], ["O", 0.1972, 0.9726, 0.7907], ["Si", 0.7763, 0.2699, 0.6602], ["O", 0.1532, 0.8371, 0.6388], ["La", 0.0887, 0.4787, 0.7596], ["O", 0.423, 0.6537, 0.7386], ["O", 0.6433, 0.8563, 0.6358], ["O", 0.3543, 0.6916, 0.636], ["O", 0.1975, 0.6026, 0.8622], ["La", 0.6853, 0.3464, 0.7216], ["Si", 0.2456, 0.8482, 0.7861], ["O", 0.032, 0.1324, 0.9185], ["Si", 0.0, 0.164, 0.9507], ["Si", 0.8456, 0.4944, 0.9466], ["O", 0.7802, 0.3757, 0.9195], ["La", 0.6406, 0.1581, 0.79], ["O", 0.3863, 0.9066, 0.8917], ["O", 0.298, 0.158, 0.6361], ["O", 0.1259, 0.6753, 0.6847], ["O", 0.6696, 0.9799, 0.7412], ["Si", 0.2301, 0.1056, 0.7033], ["O", 0.1436, 0.307, 0.9652], ["O", 0.0493, 0.5129, 0.6362], ["La", 0.5551, 0.1536, 0.9279], ["O", 0.8461, 0.3613, 0.7598], ["Si", 0.9728, 0.799, 0.8657], ["O", 0.9155, 0.6301, 0.8621], ["Si", 0.3039, 0.9859, 0.8794], ["O", 0.1373, 0.0694, 0.7341], ["O", 0.0029, 0.0167, 0.6343], ["O", 0.343, 0.1823, 0.9619], ["O", 0.4864, 0.9809, 0.6355], ["O", 0.5102, 0.6032, 0.7911], ["La", 0.7753, 0.9898, 0.6886], ["O", 0.5296, 0.478, 0.7418], ["O", 0.4882, 0.5008, 0.6395], ["O", 0.1643, 0.8298, 0.9622], ["O", 0.8734, 0.832, 0.8879], ["O", 0.1288, 0.8694, 0.8858], ["Si", 0.5579, 0.7385, 0.814], ["O", 0.6934, 0.364, 0.9663], ["Si", 0.151, 0.1576, 0.6463], ["Si", 0.7896, 0.6714, 0.673], ["O", 0.1861, 0.7478, 0.7569], ["O", 0.5057, 0.1485, 0.7452], ["O", 0.2111, 0.1885, 0.8199], ["O", 0.8572, 0.1663, 0.9636], ["O", 0.1595, 0.3066, 0.6355], ["Si", 0.7405, 0.9162, 0.7639], ["O", 0.3054, 0.0287, 0.8446], ["O", 0.6604, 0.8923, 0.7959], ["O", 0.4187, 0.932, 0.783], ["O", 0.8372, 0.6409, 0.9635], ["O", 0.1961, 0.4784, 0.686], ["Si", 0.1759, 0.0258, 0.8233], ["O", 0.5023, 0.6941, 0.9158], ["O", 0.6959, 0.3286, 0.6382], ["O", 0.6926, 0.7408, 0.6832], ["La", 0.218, 0.656, 0.9123], ["Si", 0.765, 0.2031, 0.8646], ["Si", 0.5387, 0.6218, 0.7552], ["O", 0.9469, 0.1562, 0.7177], ["La", 0.3164, 0.3398, 0.9197], ["O", 0.1751, 0.4369, 0.9091], ["Si", 0.509, 0.6838, 0.9503], ["La", 0.011, 0.8665, 0.9324], ["O", 0.3271, 0.3646, 0.871], ["Si", 0.115, 0.8141, 0.6738], ["La", 0.6859, 0.8828, 0.8808]]}, "structure_after_r2scan": {"lattice_angstrom": [[9.228, 5.328, 0.0], [-9.228, 5.328, 0.0], [0.0, 0.0, 45.574]], "sites_fractional": [["Si", 0.0084, 0.5033, 0.6014], ["Si", 0.1626, 0.8336, 0.6024], ["Si", 0.9962, 0.9986, 0.5988], ["Si", 0.1646, 0.331, 0.5997], ["Si", 0.3331, 0.668, 0.5997], ["Si", 0.3308, 0.1664, 0.6003], ["Si", 0.4968, 0.5, 0.6043], ["Si", 0.662, 0.835, 0.6001], ["Si", 0.4961, 0.9985, 0.5996], ["Si", 0.6712, 0.333, 0.6025], ["Si", 0.8278, 0.6648, 0.6025], ["Si", 0.8323, 0.1682, 0.6016], ["C", 0.1679, 0.6711, 0.5873], ["C", 0.3297, 0.9994, 0.5878], ["C", 0.165, 0.1655, 0.5855], ["C", 0.3311, 0.4992, 0.5878], ["C", 0.4978, 0.8336, 0.5854], ["C", 0.5022, 0.3341, 0.5895], ["C", 0.6632, 0.6668, 0.5884], ["C", 0.8306, 0.0011, 0.5876], ["C", 0.6653, 0.1657, 0.5876], ["C", 0.8364, 0.5014, 0.5889], ["C", 0.996, 0.8308, 0.5879], ["C", 0.9985, 0.3328, 0.5873], ["Si", 0.1668, 0.6678, 0.546], ["Si", 0.3322, 0.9995, 0.5461], ["Si", 0.1666, 0.1665, 0.5452], ["Si", 0.3333, 0.4998, 0.5463], ["Si", 0.4995, 0.8331, 0.5452], ["Si", 0.5009, 0.3338, 0.547], ["Si", 0.6656, 0.6663, 0.5467], ["Si", 0.8325, 0.0004, 0.5459], ["Si", 0.6665, 0.1665, 0.5462], ["Si", 0.834, 0.5003, 0.5468], ["Si", 0.9992, 0.8323, 0.5463], ["Si", 0.9994, 0.3331, 0.546], ["C", 0.1667, 0.5, 0.5324], ["C", 0.3333, 0.8333, 0.5324], ["C", 0.1667, 1.0, 0.5324], ["C", 0.3333, 0.3333, 0.5324], ["C", 0.5, 0.6667, 0.5324], ["C", 0.5, 0.1667, 0.5324], ["C", 0.6667, 0.5, 0.5324], ["C", 0.8333, 0.8333, 0.5324], ["C", 0.6667, 1.0, 0.5324], ["C", 0.8333, 0.3333, 0.5324], ["C", 0.0, 0.6667, 0.5324], ["C", 0.0, 0.1667, 0.5324], ["Si", 0.1667, 0.5, 0.4908], ["Si", 0.3333, 0.8333, 0.4908], ["Si", 0.1667, 1.0, 0.4908], ["Si", 0.3333, 0.3333, 0.4908], ["Si", 0.5, 0.6667, 0.4908], ["Si", 0.5, 0.1667, 0.4908], ["Si", 0.6667, 0.5, 0.4908], ["Si", 0.8333, 0.8333, 0.4908], ["Si", 0.6667, 1.0, 0.4908], ["Si", 0.8333, 0.3333, 0.4908], ["Si", 0.0, 0.6667, 0.4908], ["Si", 0.0, 0.1667, 0.4908], ["C", 0.1667, 0.6667, 0.477], ["C", 0.3333, 0.0, 0.477], ["C", 0.1667, 0.1667, 0.477], ["C", 0.3333, 0.5, 0.477], ["C", 0.5, 0.8333, 0.477], ["C", 0.5, 0.3333, 0.477], ["C", 0.6667, 0.6667, 0.477], ["C", 0.8333, 0.0, 0.477], ["C", 0.6667, 0.1667, 0.477], ["C", 0.8333, 0.5, 0.477], ["C", 0.0, 0.8333, 0.477], ["C", 0.0, 0.3333, 0.477], ["Si", 0.1667, 0.6667, 0.4356], ["Si", 0.3333, 0.0, 0.4356], ["Si", 0.1667, 0.1667, 0.4356], ["Si", 0.3333, 0.5, 0.4356], ["Si", 0.5, 0.8333, 0.4356], ["Si", 0.5, 0.3333, 0.4356], ["Si", 0.6667, 0.6667, 0.4356], ["Si", 0.8333, 0.0, 0.4356], ["Si", 0.6667, 0.1667, 0.4356], ["Si", 0.8333, 0.5, 0.4356], ["Si", 0.0, 0.8333, 0.4356], ["Si", 0.0, 0.3333, 0.4356], ["C", 1.0, 0.5, 0.4219], ["C", 0.1667, 0.8333, 0.4219], ["C", 0.0, 0.0, 0.4219], ["C", 0.1667, 0.3333, 0.4219], ["C", 0.3333, 0.6667, 0.4219], ["C", 0.3333, 0.1667, 0.4219], ["C", 0.5, 0.5, 0.4219], ["C", 0.6667, 0.8333, 0.4219], ["C", 0.5, 1.0, 0.4219], ["C", 0.6667, 0.3333, 0.4219], ["C", 0.8333, 0.6667, 0.4219], ["C", 0.8333, 0.1667, 0.4219], ["Si", 1.0, 0.5, 0.3803], ["Si", 0.1667, 0.8333, 0.3803], ["Si", 0.0, 0.0, 0.3803], ["Si", 0.1667, 0.3333, 0.3803], ["Si", 0.3333, 0.6667, 0.3803], ["Si", 0.3333, 0.1667, 0.3803], ["Si", 0.5, 0.5, 0.3803], ["Si", 0.6667, 0.8333, 0.3803], ["Si", 0.5, 1.0, 0.3803], ["Si", 0.6667, 0.3333, 0.3803], ["Si", 0.8333, 0.6667, 0.3803], ["Si", 0.8333, 0.1667, 0.3803], ["C", 0.1667, 0.6667, 0.3665], ["C", 0.3333, 0.0, 0.3665], ["C", 0.1667, 0.1667, 0.3665], ["C", 0.3333, 0.5, 0.3665], ["C", 0.5, 0.8333, 0.3665], ["C", 0.5, 0.3333, 0.3665], ["C", 0.6667, 0.6667, 0.3665], ["C", 0.8333, 0.0, 0.3665], ["C", 0.6667, 0.1667, 0.3665], ["C", 0.8333, 0.5, 0.3665], ["C", 0.0, 0.8333, 0.3665], ["C", 0.0, 0.3333, 0.3665], ["H", 0.1667, 0.6667, 0.343], ["H", 0.3333, 0.0, 0.343], ["H", 0.1667, 0.1667, 0.343], ["H", 0.3333, 0.5, 0.343], ["H", 0.5, 0.8333, 0.343], ["H", 0.5, 0.3333, 0.343], ["H", 0.6667, 0.6667, 0.343], ["H", 0.8333, 0.0, 0.343], ["H", 0.6667, 0.1667, 0.343], ["H", 0.8333, 0.5, 0.343], ["H", 0.0, 0.8333, 0.343], ["H", 0.0, 0.3333, 0.343], ["Si", 0.0005, 0.4996, 0.0009], ["Si", 0.17, 0.8342, 0.9975], ["Si", 0.0005, 0.0016, 0.0034], ["Si", 0.1653, 0.3292, 0.0014], ["Si", 0.3363, 0.6676, 0.0007], ["Si", 0.3366, 0.1676, 0.9973], ["Si", 0.5008, 0.5007, 0.0002], ["Si", 0.6673, 0.8323, 0.0013], ["Si", 0.5015, 0.9989, 0.999], ["Si", 0.6703, 0.3377, 0.0013], ["Si", 0.8339, 0.6609, 0.0004], ["Si", 0.8355, 0.1668, 0.9999], ["C", 0.169, 0.6671, 0.0127], ["C", 0.3346, 0.0002, 0.0125], ["C", 0.1702, 0.1663, 0.0146], ["C", 0.3327, 0.4981, 0.0135], ["C", 0.5014, 0.8329, 0.0144], ["C", 0.501, 0.3346, 0.0131], ["C", 0.6687, 0.6655, 0.0138], ["C", 0.8314, 0.9994, 0.0147], ["C", 0.6691, 0.168, 0.0129], ["C", 0.8363, 0.5001, 0.0156], ["C", 0.0006, 0.8321, 0.0128], ["C", 0.0008, 0.3332, 0.0141], ["Si", 0.1675, 0.6673, 0.0548], ["Si", 0.3332, 0.0, 0.0542], ["Si", 0.1682, 0.1667, 0.0555], ["Si", 0.3329, 0.4993, 0.0553], ["Si", 0.4999, 0.8334, 0.0554], ["Si", 0.4997, 0.3333, 0.0549], ["Si", 0.6671, 0.666, 0.0553], ["Si", 0.8321, 0.9998, 0.0558], ["Si", 0.6672, 0.1668, 0.0548], ["Si", 0.8338, 0.5, 0.056], ["Si", 0.0004, 0.8328, 0.0549], ["Si", 0.9997, 0.3332, 0.0554], ["C", 0.1667, 0.5, 0.0689], ["C", 0.3333, 0.8333, 0.0689], ["C", 0.1667, 1.0, 0.0689], ["C", 0.3333, 0.3333, 0.0689], ["C", 0.5, 0.6667, 0.0689], ["C", 0.5, 0.1667, 0.0689], ["C", 0.6667, 0.5, 0.0689], ["C", 0.8333, 0.8333, 0.0689], ["C", 0.6667, 1.0, 0.0689], ["C", 0.8333, 0.3333, 0.0689], ["C", 0.0, 0.6667, 0.0689], ["C", 0.0, 0.1667, 0.0689], ["Si", 0.1667, 0.5, 0.1105], ["Si", 0.3333, 0.8333, 0.1105], ["Si", 0.1667, 1.0, 0.1105], ["Si", 0.3333, 0.3333, 0.1105], ["Si", 0.5, 0.6667, 0.1105], ["Si", 0.5, 0.1667, 0.1105], ["Si", 0.6667, 0.5, 0.1105], ["Si", 0.8333, 0.8333, 0.1105], ["Si", 0.6667, 1.0, 0.1105], ["Si", 0.8333, 0.3333, 0.1105], ["Si", 0.0, 0.6667, 0.1105], ["Si", 0.0, 0.1667, 0.1105], ["C", 0.1667, 0.6667, 0.1243], ["C", 0.3333, 0.0, 0.1243], ["C", 0.1667, 0.1667, 0.1243], ["C", 0.3333, 0.5, 0.1243], ["C", 0.5, 0.8333, 0.1243], ["C", 0.5, 0.3333, 0.1243], ["C", 0.6667, 0.6667, 0.1243], ["C", 0.8333, 0.0, 0.1243], ["C", 0.6667, 0.1667, 0.1243], ["C", 0.8333, 0.5, 0.1243], ["C", 0.0, 0.8333, 0.1243], ["C", 0.0, 0.3333, 0.1243], ["Si", 0.1667, 0.6667, 0.1658], ["Si", 0.3333, 0.0, 0.1658], ["Si", 0.1667, 0.1667, 0.1658], ["Si", 0.3333, 0.5, 0.1658], ["Si", 0.5, 0.8333, 0.1658], ["Si", 0.5, 0.3333, 0.1658], ["Si", 0.6667, 0.6667, 0.1658], ["Si", 0.8333, 0.0, 0.1658], ["Si", 0.6667, 0.1667, 0.1658], ["Si", 0.8333, 0.5, 0.1658], ["Si", 0.0, 0.8333, 0.1658], ["Si", 0.0, 0.3333, 0.1658], ["C", 1.0, 0.5, 0.1794], ["C", 0.1667, 0.8333, 0.1794], ["C", 0.0, 0.0, 0.1794], ["C", 0.1667, 0.3333, 0.1794], ["C", 0.3333, 0.6667, 0.1794], ["C", 0.3333, 0.1667, 0.1794], ["C", 0.5, 0.5, 0.1794], ["C", 0.6667, 0.8333, 0.1794], ["C", 0.5, 1.0, 0.1794], ["C", 0.6667, 0.3333, 0.1794], ["C", 0.8333, 0.6667, 0.1794], ["C", 0.8333, 0.1667, 0.1794], ["Si", 1.0, 0.5, 0.221], ["Si", 0.1667, 0.8333, 0.221], ["Si", 0.0, 0.0, 0.221], ["Si", 0.1667, 0.3333, 0.221], ["Si", 0.3333, 0.6667, 0.221], ["Si", 0.3333, 0.1667, 0.221], ["Si", 0.5, 0.5, 0.221], ["Si", 0.6667, 0.8333, 0.221], ["Si", 0.5, 1.0, 0.221], ["Si", 0.6667, 0.3333, 0.221], ["Si", 0.8333, 0.6667, 0.221], ["Si", 0.8333, 0.1667, 0.221], ["C", 0.1667, 0.6667, 0.2348], ["C", 0.3333, 0.0, 0.2348], ["C", 0.1667, 0.1667, 0.2348], ["C", 0.3333, 0.5, 0.2348], ["C", 0.5, 0.8333, 0.2348], ["C", 0.5, 0.3333, 0.2348], ["C", 0.6667, 0.6667, 0.2348], ["C", 0.8333, 0.0, 0.2348], ["C", 0.6667, 0.1667, 0.2348], ["C", 0.8333, 0.5, 0.2348], ["C", 0.0, 0.8333, 0.2348], ["C", 0.0, 0.3333, 0.2348], ["H", 0.1667, 0.6667, 0.2583], ["H", 0.3333, 0.0, 0.2583], ["H", 0.1667, 0.1667, 0.2583], ["H", 0.3333, 0.5, 0.2583], ["H", 0.5, 0.8333, 0.2583], ["H", 0.5, 0.3333, 0.2583], ["H", 0.6667, 0.6667, 0.2583], ["H", 0.8333, 0.0, 0.2583], ["H", 0.6667, 0.1667, 0.2583], ["H", 0.8333, 0.5, 0.2583], ["H", 0.0, 0.8333, 0.2583], ["H", 0.0, 0.3333, 0.2583], ["Si", 0.0271, 0.1205, 0.7443], ["Si", 0.8177, 0.4634, 0.8892], ["O", 0.9586, 0.7805, 0.6832], ["O", 0.3597, 0.6695, 0.9642], ["O", 0.8673, 0.3569, 0.8703], ["O", 0.3855, 0.2432, 0.7066], ["O", 0.684, 0.0851, 0.8941], ["O", 0.2355, 0.9509, 0.6925], ["O", 0.9931, 0.0187, 0.9675], ["O", 0.1364, 0.2713, 0.7605], ["O", 0.5205, 0.2651, 0.8001], ["La", 0.478, 0.286, 0.8483], ["O", 0.3466, 0.1086, 0.8971], ["Si", 0.4883, 0.837, 0.6487], ["O", 0.6416, 0.3992, 0.8877], ["O", 0.6419, 0.716, 0.8414], ["La", 0.3486, 0.2285, 0.7688], ["O", 0.0119, 0.8723, 0.8371], ["O", 0.1666, 0.711, 0.8145], ["O", 0.7115, 0.5059, 0.688], ["O", 0.4982, 0.5253, 0.9635], ["O", 0.6289, 0.1627, 0.8427], ["Si", 0.2314, 0.6185, 0.8304], ["O", 0.9094, 0.0035, 0.7677], ["O", 0.9126, 0.392, 0.6801], ["O", 0.1589, 0.4628, 0.8136], ["O", 0.7072, 0.7358, 0.7539], ["La", 0.4089, 0.8658, 0.7295], ["O", 0.6768, 0.1586, 0.6851], ["O", 0.6546, 0.8131, 0.9648], ["La", 0.4371, 0.5034, 0.6885], ["O", 0.5109, 0.9968, 0.9642], ["O", 0.4976, 0.8365, 0.6833], ["O", 0.8545, 0.1161, 0.8519], ["O", 0.4081, 0.7141, 0.8277], ["O", 0.8323, 0.1784, 0.6383], ["O", 0.1371, 0.1351, 0.6811], ["O", 0.9218, 0.6004, 0.917], ["O", 0.9854, 0.498, 0.9649], ["Si", 0.0837, 0.5087, 0.671], ["La", 0.1022, 0.3177, 0.8609], ["O", 0.8164, 0.6594, 0.6378], ["O", 0.1875, 0.9394, 0.7906], ["Si", 0.7773, 0.2683, 0.66], ["O", 0.1525, 0.834, 0.6384], ["La", 0.0648, 0.4483, 0.7645], ["O", 0.4324, 0.6345, 0.736], ["O", 0.6421, 0.8526, 0.6357], ["O", 0.3526, 0.6898, 0.6356], ["O", 0.1861, 0.5852, 0.8641], ["La", 0.6657, 0.3251, 0.7221], ["Si", 0.2337, 0.8141, 0.7857], ["O", 0.0327, 0.1292, 0.9181], ["Si", 0.0023, 0.1638, 0.9502], ["Si", 0.8445, 0.488, 0.947], ["O", 0.7994, 0.3598, 0.9215], ["La", 0.6265, 0.1273, 0.7898], ["O", 0.3762, 0.879, 0.893], ["O", 0.2987, 0.1566, 0.6359], ["O", 0.1318, 0.6723, 0.6838], ["O", 0.664, 0.9554, 0.741], ["Si", 0.2337, 0.0986, 0.7032], ["O", 0.1454, 0.305, 0.9652], ["O", 0.05, 0.5104, 0.6358], ["La", 0.557, 0.1499, 0.9269], ["O", 0.8256, 0.3288, 0.7614], ["Si", 0.958, 0.7728, 0.8664], ["O", 0.885, 0.6007, 0.8633], ["Si", 0.2918, 0.9554, 0.8802], ["O", 0.1373, 0.0574, 0.7338], ["O", 0.0041, 0.0156, 0.6349], ["O", 0.3454, 0.182, 0.962], ["O", 0.486, 0.9781, 0.6355], ["O", 0.497, 0.5839, 0.7907], ["La", 0.7717, 0.9822, 0.6879], ["O", 0.5304, 0.4535, 0.7442], ["O", 0.4878, 0.4991, 0.6392], ["O", 0.1612, 0.8272, 0.9619], ["O", 0.867, 0.82, 0.8881], ["O", 0.1154, 0.8379, 0.8863], ["Si", 0.5508, 0.7181, 0.8139], ["O", 0.6889, 0.3634, 0.9657], ["Si", 0.1527, 0.1565, 0.6466], ["Si", 0.7894, 0.6632, 0.6733], ["O", 0.1729, 0.7149, 0.7564], ["O", 0.4917, 0.1187, 0.746], ["O", 0.2111, 0.1576, 0.8203], ["O", 0.8597, 0.165, 0.9635], ["O", 0.1578, 0.3032, 0.6354], ["Si", 0.7365, 0.8942, 0.7639], ["O", 0.2951, 0.9915, 0.8451], ["O", 0.6534, 0.8721, 0.7957], ["O", 0.4066, 0.8943, 0.7827], ["O", 0.8368, 0.6381, 0.9642], ["O", 0.1994, 0.4734, 0.6846], ["Si", 0.1683, 0.9923, 0.8234], ["O", 0.5004, 0.6774, 0.916], ["O", 0.6971, 0.3272, 0.6381], ["O", 0.6932, 0.7336, 0.6834], ["La", 0.2075, 0.6412, 0.9141], ["Si", 0.7564, 0.1812, 0.8644], ["Si", 0.5393, 0.6004, 0.7554], ["O", 0.9436, 0.1394, 0.7176], ["La", 0.327, 0.3364, 0.9204], ["O", 0.1787, 0.4262, 0.9106], ["Si", 0.5089, 0.6774, 0.9506], ["La", 0.0036, 0.8598, 0.9323], ["O", 0.3211, 0.3421, 0.872], ["Si", 0.1159, 0.8084, 0.6733], ["La", 0.6682, 0.8584, 0.8797]]}, "definitions": "The barrier for holes is the channel's valence edge less the insulator's, and that for electrons is the insulator's conduction edge less the channel's. By our own rule, the glass's valence edge passes over one filled level for every 20 anions, which in oxides usually puts it 0.2 to 0.7 eV under the highest, and with nitrogen can put it further. Its conduction edge passes over up to as many empty levels that are spread over fewer than ten atoms.", "run_times": ["r²SCAN and HSE06 on the channel's crystal (8 atoms): 8 s on 16 vCPUs (Intel Xeon).", "melt, quench and vibrations of the glass with PET-MAD, 6 runs (112 atoms): 1,949 to 2,708 s each on 4 vCPUs (AMD EPYC).", "r²SCAN relaxation of the glass in the DFT code, 6 runs (112 atoms): 209 to 543 s each on 16 vCPUs (AMD EPYC).", "levels of the glass in the DFT code, once with HSE06 and twice with dielectric-dependent PBE0, 6 runs (112 atoms): 307 to 638 s each on 16 vCPUs (AMD EPYC).", "melt and quench of the insulator on the channel with PET-MAD, 10 runs (278 atoms): 649 to 1,363 s each on 16 vCPUs (AMD EPYC, Intel Xeon).", "r²SCAN relaxation of the stack in the DFT code, 10 runs (374 atoms): 213 to 959 s each on 16 vCPUs (AMD EPYC, Intel Xeon)."]}